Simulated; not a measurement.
{"formula": "La5Ge2Te2", "space_group": "Cmce", "property": "plasma frequency and Fermi velocity", "method": {"name": "r²SCAN+rVV10", "program": "The DFT code and BoltzTraP2 26.3.1", "known_error": "In our tests on 28 metals, its plasma frequencies missed the measured ones by 13% in the median and were mostly too high, most of all in the magnets Fe and FeSn, at 1.7 and 2.6 times the measured."}, "notes": ["BoltzTraP2 interpolated the bands from 475 irreducible k-points. The sums over the Fermi surface are at 300 K, without spin–orbit coupling. The plasma frequency is Drude's, unscreened. All electrons are taken to have one mean free path λ, which isn't calculated. Correlations that make electrons heavier are left out."], "structure": {"cell": {"a": 16.033, "b": 8.297, "c": 8.374}, "sites": [["La", "4a", 0, 0, 0], ["La", "16g", 0.1263, 0.1624, 0.339], ["Ge", "8f", 0, 0.1437, 0.6421], ["Te", "8d", 0.2028, 0, 0]], "relaxed_in": "r²SCAN+rVV10", "starting_structure": "a calculated one from the Alexandria database"}, "values": {"plasma_frequency_eV": 1.82, "rms_fermi_velocity_1e5_m_per_s": 2.21, "resistivity_times_mean_free_path_1e-16_ohm_m2": 35.2, "lowest_plasma_frequency_eV": 1.64, "highest_plasma_frequency_eV": 2.03, "resistivity_times_mean_free_path_along_best_axis_1e-16_ohm_m2": 30.2, "resistivity_times_mean_free_path_along_worst_axis_1e-16_ohm_m2": 42.3}, "ground_state": {"method": "r²SCAN+rVV10", "program": "dft", "energy_above_hull_meV_per_atom": 58, "magnetic_order": "none"}, "notes_on_the_results": {"notes": ["The plasma frequency is 2.03 eV along b, 1.77 along c and 1.64 along a, with a root mean square of 1.82. On their own k-mesh, these sums have 0.80 states per eV and atom at the Fermi level.", "The resistivity times λ is 30.2 × 10⁻¹⁶ Ω m² along b, 35.3 along c and 42.3 along a, with a harmonic mean of 35.2."]}, "run_times": {"this_property": ["r²SCAN+rVV10 single point with band energies, 7 runs (18 atoms, 90 k-points): from 25 s (bands at 36 k-points) to 2.4 min (bands at 320 k-points) on 16 vCPUs, summing to 10 min.", "BoltzTraP2, band interpolation and Boltzmann transport, 4 runs (18 atoms, 10 bands): from 2 s (36 irreducible k-points) to 3 s (475 irreducible k-points) on 4 vCPUs (Intel Xeon), summing to 9 s.", "Together these used 2.7 vCPU-hours."]}}